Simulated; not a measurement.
{"formula": "C8H6BrIN2O3", "space_group": "P-1", "property": "Bader charges", "method": {"name": "r²SCAN+rVV10, with Bader's analysis of the density", "program": "our DFT code", "known_error": "In our tests on over 100 crystals, our DFT code's and VASP's mean charges of an element differed by 0.01 e in the median, and by about 0.3 e at most, in perchlorates, where our DFT code's match a calculation with all the electrons."}, "notes": ["Sites are numbered by element in the order of the structure's list, and are given only where an element's atoms differ by 0.05 e or more.", "A Bader charge is not an oxidation state: in a salt it's usually smaller, and in an alloy it also counts how the atoms share the space.", "Our own script averages the atoms' charges, and gives any maximum of the density on a bond between two like atoms of a non-metal or metalloid to those atoms.", "The values leave out spin–orbit coupling.", "The remaining notes are on the crystal's structure and ground state.", "In a crystal of molecules, the gap in r²SCAN+rVV10 was typically 35 to 45% narrower than by G₀W₀ in our tests."], "values": {"mean_charges_e": {"C": 0.25, "H": 0.16, "O": -0.75, "N": -0.5, "I": 0.24, "Br": 0.04}, "charges_of_unlike_sites_e": {"C1": 0.05, "C2": 0.06, "C3": 1.5, "C4": -0.05, "C5": 0.48, "C6": 0.28, "C7": -0.25, "C8": -0.05, "H1": 0.13, "H2": 0.11, "H3": 0.05, "H4": 0.07, "H5": 0.5, "H6": 0.06, "O1": -1.26, "O2": -0.47, "O3": -0.52, "N1": -1.34, "N2": 0.35}, "mean_basin_volumes_Å3": {"C": 9.3, "H": 5.9, "O": 16.4, "N": 10.4, "I": 41.5, "Br": 34.8}}, "structure": {"cell": {"a": 4.756, "b": 7.396, "c": 15.383, "alpha": 96.68, "beta": 94.94, "gamma": 105.41}, "sites": [["C", "2i", 0.0368, 0.1148, 0.2154], ["C", "2i", 0.0481, 0.6461, 0.643], ["C", "2i", 0.069, 0.7519, 0.9574], ["C", "2i", 0.1063, 0.2233, 0.373], ["C", "2i", 0.1144, 0.7536, 0.8006], ["C", "2i", 0.147, 0.1035, 0.3006], ["C", "2i", 0.155, 0.633, 0.7284], ["C", "2i", 0.2298, 0.7384, 0.0436], ["H", "2i", 0.0658, 0.0169, 0.1614], ["H", "2i", 0.0747, 0.5484, 0.5882], ["H", "2i", 0.0715, 0.6923, 0.0892], ["H", "2i", 0.3722, 0.879, 0.0715], ["H", "2i", 0.4264, 0.7235, 0.8976], ["H", "2i", 0.3702, 0.6441, 0.0361], ["O", "2i", 0.1808, 0.2293, 0.0486], ["O", "2i", 0.3132, 0.8944, 0.3777], ["O", "2i", 0.4058, 0.9073, 0.2427], ["N", "2i", 0.2223, 0.7427, 0.8867], ["N", "2i", 0.3009, 0.9597, 0.3087], ["I", "2i", 0.3532, 0.4169, 0.7458], ["Br", "2i", 0.2751, 0.2353, 0.4893]], "relaxed_in": "r²SCAN+rVV10", "starting_structure": "a measured one from the Crystallography Open Database"}, "ground_state": {"method": "r²SCAN+rVV10", "program": "our DFT code", "energy_above_hull_meV_per_atom": 420, "magnetic_order": "none"}, "notes_on_the_results": {"notes": ["The remaining notes are on the crystal's structure and ground state.", "Its volume ends 6% smaller than in the measured structure from which it began. The calculation leaves out thermal and zero-point expansion."]}, "run_times": {"this_property": ["Our DFT code, r²SCAN+rVV10 single point with Bader charges (42 atoms, 96 k-points): 49 s on 16 vCPUs (Intel Xeon)."]}}